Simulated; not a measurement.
{"formula": "Sr(HSeO3)2", "space_group": "P-1", "property": "Seebeck coefficient against doping and temperature", "of": {"carriers": "electrons"}, "method": {"name": "Boltzmann equation at a constant relaxation time, on HSE06's bands with spin–orbit coupling, as our own script fitted them to its levels and r²SCAN's", "program": "The DFT code and BoltzTraP2 26.3.1", "known_error": "In our only tests with gaps over 1 eV in r²SCAN, on three oxides and TiCoSb, whose gaps reach 2.2 eV, it fell short of all 14 measured coefficients, typically by a third."}, "notes": ["BoltzTraP2 interpolated the bands from 166 k-points that symmetry leaves distinct, and misses further points near the edges by about 3 meV.", "Each mass is that of one parabolic band with as many electrons and the same conductivity or Seebeck coefficient.", "The values without an axis are for grains of all orientations side by side. In so low a symmetry the axes are the conductivity's principal ones, which are found anew at each doping and temperature.", "While one sign of carrier conducts, the coefficient depends on how the relaxation time changes with energy, and not on its length. The second set of values has scattering in proportion to the density of states, which in doped crystals missed measurements by more, nearly always falling short, and sometimes had the wrong sign.", "Doping only moves the Fermi level in the static crystal's bands, which is crude at 10²¹ per cm³. Phonon drag and polarons are left out, and whether the crystal can be so doped or so heated isn't calculated.", "The remaining notes are on the crystal's structure and ground state.", "The gap in r²SCAN+rVV10 is typically 20 to 30% too narrow, by our tests."], "caution": "Some of these results are doubtful; see the notes after them.", "values": {"net_doping_per_cm3": [1e+18, 1e+19, 1e+20, 1e+21], "seebeck_coefficient_microvolt_per_K": {"300 K": [-725, -527, -330, -142], "600 K": [-792, -594, -396, -199], "900 K": [-824, -626, -428, -230]}, "seebeck_coefficient_with_scattering_by_density_of_states_microvolt_per_K": {"300 K": [-650, -452, -260, -106], "600 K": [-779, -581, -385, -204], "900 K": [-834, -636, -438, -246]}, "seebeck_coefficient_by_axis_microvolt_per_K": {"best conducting": {"300 K": [-734, -536, -339, -150], "600 K": [-798, -600, -401, -204], "900 K": [-825, -627, -428, -229]}, "second": {"300 K": [-705, -506, -309, -117], "600 K": [-774, -576, -378, -186], "900 K": [-818, -619, -421, -228]}, "third": {"300 K": [-730, -532, -336, -149], "600 K": [-795, -597, -399, -199], "900 K": [-830, -631, -433, -234]}}, "conductivity_over_relaxation_time_1e18_per_ohm_m_s": {"300 K": [0.0063, 0.063, 0.62, 5.0], "600 K": [0.0041, 0.041, 0.4, 3.7], "900 K": [0.0033, 0.033, 0.33, 3.1]}, "conductivity_over_relaxation_time_by_axis_1e18_per_ohm_m_s": {"best conducting": {"300 K": [0.011, 0.11, 1.0, 8.8], "600 K": [0.0073, 0.073, 0.73, 6.7], "900 K": [0.0061, 0.061, 0.61, 5.8]}, "second": {"300 K": [0.0053, 0.053, 0.51, 3.8], "600 K": [0.0029, 0.029, 0.28, 2.5], "900 K": [0.0022, 0.022, 0.22, 2.1]}, "third": {"300 K": [0.003, 0.03, 0.29, 2.4], "600 K": [0.002, 0.02, 0.2, 1.8], "900 K": [0.0017, 0.017, 0.17, 1.6]}}, "fermi_level_above_the_conduction_band_bottom_eV": {"300 K": [-0.16, -0.1, -0.04, 0.03], "600 K": [-0.38, -0.26, -0.14, -0.01], "900 K": [-0.61, -0.43, -0.25, -0.06]}, "conductivity_mass_in_electron_masses": {"300 K": [4.5, 4.5, 4.6, 5.6], "600 K": [6.9, 6.9, 7.0, 7.7], "900 K": [8.4, 8.4, 8.5, 9.0]}, "seebeck_mass_in_electron_masses": {"300 K": [6.0, 6.0, 6.0, 5.6], "600 K": [5.0, 5.0, 5.0, 4.8], "900 K": [4.3, 4.3, 4.3, 4.1]}, "highest_power_factor_over_relaxation_time_1e10_W_per_m_K2_s": {"300 K": 11, "600 K": 15, "900 K": 17}, "doping_at_that_power_factor_per_cm3": {"300 K": 6e+20, "600 K": 1e+21, "900 K": 1e+21}, "seebeck_coefficient_at_that_power_factor_microvolt_per_K": {"300 K": -184, "600 K": -199, "900 K": -230}, "gap_of_these_bands_eV": 5.78}, "structure": {"cell": {"a": 5.866, "b": 7.249, "c": 7.609, "alpha": 96.45, "beta": 104.37, "gamma": 106.39}, "sites": [["Sr", "2i", 0.166, 0.2817, 0.4469], ["H", "2i", 0.2461, 0.0359, 0.9465], ["H", "2i", 0.4385, 0.0454, 0.6909], ["Se", "2i", 0.1494, 0.7583, 0.2256], ["Se", "2i", 0.4272, 0.7013, 0.8617], ["O", "2i", 0.0516, 0.5579, 0.311], ["O", "2i", 0.0624, 0.9169, 0.3476], ["O", "2i", 0.2591, 0.1329, 0.0545], ["O", "2i", 0.2811, 0.8588, 0.7821], ["O", "2i", 0.4726, 0.5853, 0.6798], ["O", "2i", 0.4794, 0.8291, 0.3431]], "relaxed_in": "r²SCAN+rVV10", "starting_structure": "a calculated one from the Materials Project"}, "ground_state": {"method": "r²SCAN+rVV10", "program": "dft", "energy_above_hull_meV_per_atom": 0, "magnetic_order": "none"}, "notes_on_the_results": {"notes": ["The bands are r²SCAN's, corrected by a fit to HSE06's own levels at 40 k-points. Near the edges the fit misses a point that is left out of it by about 3 meV, on average.", "The bands have a gap of 5.78 eV, against a gap of 4.78 eV in r²SCAN with spin–orbit coupling.", "Within 0.3 eV of their bottom, the conduction bands have minima at a point near k = (0.25, −0.23, 0.32) (2 valleys), at a point near k = (0.39, 0.38, −0.27) (2 valleys, 0.01 eV higher) and at a point near k = (0.24, −0.38, 0.32) (2 valleys, 0.10 eV higher). Here k is in the reciprocal axes of the conventional cell. Valleys with a barrier of under 15 meV between them count as one.", "The highest power factor is sought among the dopings of 10¹⁷ to 10²¹ per cm³ that give the coefficient the carriers' own sign, and leave the Fermi level within 0.5 eV of the gap. At 600 and 900 K it is still rising at one of those limits."]}, "run_times": {"this_property": ["r²SCAN single point (22 atoms, 36 k-points): 14 s on 4 vCPUs (AMD EPYC).", "r²SCAN single point (22 atoms, 140 k-points): 13 s on 16 vCPUs (AMD EPYC).", "r²SCAN single point with band energies, 3 runs (22 atoms, 36 k-points): from 8 s (bands at 15 k-points) to 11 s (bands at 52 k-points) on 16 vCPUs (AMD EPYC), summing to 30 s.", "r²SCAN+SOC single point with band energies, 5 runs (22 atoms, 36 k-points): from 23 s (bands at 10 k-points) to 77 s (bands at 63 k-points) on 16 vCPUs (Intel Xeon), summing to 4.3 min.", "Gaussian-process model of a hybrid's correction to the bands, 3 runs: 2 s each on 4 vCPUs (AMD EPYC), summing to 6 s.", "HSE06+SOC single point with band energies, 3 runs (22 atoms, 18 k-points, light settings): from 49 s (bands at 12 k-points) to 82 s (bands at 9 k-points) on 32 vCPUs, summing to 3.3 min.", "BoltzTraP2, band interpolation and Boltzmann transport (22 atoms, 15 bands, 166 irreducible k-points): 5 s on 4 vCPUs (AMD EPYC).", "BoltzTraP2, band interpolation and search for valleys (22 atoms, 15 bands, 166 irreducible k-points): 2 s on 4 vCPUs (AMD EPYC).", "Together these used 3.1 vCPU-hours."]}}